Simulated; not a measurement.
{"formula": "Li2EuGeO4", "space_group": "I-42m", "property": "band gap", "method": {"name": "HSE06, without phonons or spin–orbit coupling", "program": "our DFT code", "known_error": "In our tests on three rock-salt chalcogenides of divalent europium, HSE06's gap was 1 to 1.5 eV narrower than the measured one, and we have no test on its other compounds."}, "notes": ["The least direct gap is taken within one spin.", "With divalent europium this gap depends on the code: VASP's is usually about 0.3 eV narrower than our DFT code's.", "HSE06 with spin–orbit coupling isn't set up here for magnets.", "Coordinates of k are in the reciprocal axes of the conventional cell.", "The remaining notes are on the crystal's structure and ground state.", "r²SCAN can make the volume of a compound of divalent Eu 5% too small.", "r²SCAN puts europium's filled 4f states too high, so the real gap may be much wider than r²SCAN's.", "r²SCAN can choose the wrong magnetic order, or give one to a crystal that really has none."], "caution": "The crystal's structure or ground state is in some doubt; see the notes after the results.", "structure": {"cell": {"a": 5.243, "c": 6.777}, "sites": [["Li", "4d", 0, 0.5, 0.25], ["Eu", "2a", 0, 0, 0], ["Ge", "2b", 0, 0, 0.5], ["O", "8i", 0.1939, 0.1939, 0.3485]], "relaxed_in": "r²SCAN", "starting_structure": "a calculated one, made by putting other elements into a structure from the Materials Project or the Crystallography Open Database and relaxing it with the learned potential PET-OMat"}, "values": {"band_gap_eV": 2.04, "gap_type": "indirect", "valence_top_at": "zone-boundary point k = (0.5, 0, 0.5)", "conduction_bottom_at": "Γ", "least_direct_gap_eV": 2.11, "least_direct_gap_at": "Γ", "band_gap_with_spin_orbit_eV": null}, "ground_state": {"method": "r²SCAN", "program": "our DFT code", "energy_above_hull_meV_per_atom": 27, "band_gap_eV": 0.17, "magnetic_order": "ferromagnetic"}, "notes_on_the_results": {"notes": ["Both edges belong to the majority spin.", "The remaining notes are on the crystal's structure and ground state.", "Going by its formulas, the lowest mixture of competing phases holds more trivalent Eu than the crystal does. r²SCAN binds that ion too weakly, and so puts the crystal too low against that mixture."]}, "run_times": {"this_property": ["Our DFT code, HSE06 single point with band energies (8 atoms, 75 k-points, bands at 4 k-points, spin-polarised): 27 s on 16 vCPUs (Intel Xeon)."]}}